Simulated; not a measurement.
{"formula": "RbLiHgSe2", "space_group": "I-4m2", "property": "electric field gradients and quadrupole couplings", "method": {"name": "r²SCAN+rVV10", "program": "dft", "known_error": "These runs use's own PAW data, which differ from the ground state's."}, "notes": ["The gradients are for atoms at rest. Vzz is the tensor's principal value of largest size. A coupling is the size of eQVzz/h, for the isotope's tabulated quadrupole moment Q (Stone, IAEA, INDC(NDS)-0833, 2021).", "Spin–orbit coupling is left out, which can move the gradients at and beside Hg. In our tests it moved some heavy elements' by next to nothing, and Bi's in Bi₂Se₃ by over half.", "We haven't compared a gradient at Hg with measurement, so the known error doesn't cover it.", "The remaining notes are on the crystal's structure and ground state.", "Without spin–orbit coupling, a narrow gap in r²SCAN+rVV10 of a compound of Sb, Te, Hg or Tl can be too wide as well as too narrow."], "structure": {"cell": {"a": 4.308, "c": 14.197}, "sites": [["Rb", "2a", 0, 0, 0], ["Li", "2c", 0, 0.5, 0.25], ["Hg", "2d", 0, 0.5, 0.75], ["Se", "4e", 0, 0, 0.3622]], "relaxed_in": "r²SCAN+rVV10", "starting_structure": "a calculated one from the Alexandria database"}, "values": {"sites": {"Rb": {"Vzz_1e21_V_per_m2": 0.065, "asymmetry": 0.0, "isotope": "87Rb", "quadrupole_coupling_size_MHz": 0.209, "highest_NQR_line_MHz": 0.105}, "Li": {"Vzz_1e21_V_per_m2": -0.038, "asymmetry": 0.0, "isotope": "7Li", "quadrupole_coupling_size_MHz": 0.037, "highest_NQR_line_MHz": 0.019}, "Hg": {"Vzz_1e21_V_per_m2": 2.09, "asymmetry": 0.0, "Vzz_axis": "along c", "isotope": "201Hg", "quadrupole_coupling_size_MHz": 19.6, "highest_NQR_line_MHz": 9.8}, "Se": {"Vzz_1e21_V_per_m2": -20.8, "asymmetry": 0.65}}}, "ground_state": {"method": "r²SCAN+rVV10", "program": "dft", "energy_above_hull_meV_per_atom": 0, "magnetic_order": "none"}, "run_times": {"this_property": ["r²SCAN+rVV10 single point with electric field gradients (5 atoms, 288 k-points): 14 s on 4 vCPUs (Intel Xeon)."]}}